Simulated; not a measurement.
{"formula": "CsCdAuS2", "space_group": "Cmme", "property": "Seebeck coefficient against doping and temperature", "of": {"carriers": "electrons"}, "method": {"name": "Boltzmann equation at a constant relaxation time, on r²SCAN's bands with spin–orbit coupling and without rVV10", "program": "The DFT code and BoltzTraP2 26.3.1", "known_error": "In our only tests with gaps over 1 eV in r²SCAN, on three oxides and TiCoSb, whose gaps reach 2.2 eV, it fell short of all 14 measured coefficients, typically by a third."}, "notes": ["BoltzTraP2 interpolated the bands from 240 k-points that symmetry leaves distinct, and misses further points near the edges by about 2 meV.", "Each mass is that of one parabolic band with as many electrons and the same conductivity or Seebeck coefficient.", "The values without an axis are for grains of all orientations side by side.", "While one sign of carrier conducts, the coefficient depends on how the relaxation time changes with energy, and not on its length. The second set of values has scattering in proportion to the density of states, which in doped crystals missed measurements by more, nearly always falling short, and sometimes had the wrong sign.", "The highest power factor is sought among the dopings of 10¹⁷ to 10²¹ per cm³ that give the coefficient the carriers' own sign, and leave the Fermi level within 0.5 eV of the gap.", "Doping only moves the Fermi level in the static crystal's bands, which is crude at 10²¹ per cm³. Phonon drag and polarons are left out, and whether the crystal can be so doped or so heated isn't calculated.", "The remaining notes are on the crystal's structure and ground state.", "The gap in r²SCAN+rVV10 is typically 20 to 30% too narrow, by our tests.", "With spin–orbit coupling a gap in r²SCAN+rVV10 is usually too narrow, so it needn't be nearer the real one than the gap without."], "values": {"net_doping_per_cm3": [1e+18, 1e+19, 1e+20, 1e+21], "seebeck_coefficient_microvolt_per_K": {"300 K": [-469, -276, -109, -28], "600 K": [-566, -369, -184, -54], "900 K": [-623, -425, -234, -77]}, "seebeck_coefficient_with_scattering_by_density_of_states_microvolt_per_K": {"300 K": [-400, -214, -70, -12], "600 K": [-502, -306, -128, -22], "900 K": [-558, -360, -172, -34]}, "seebeck_coefficient_by_axis_microvolt_per_K": {"a": {"300 K": [-469, -275, -110, -33], "600 K": [-568, -371, -188, -61], "900 K": [-628, -430, -240, -85]}, "b": {"300 K": [-475, -281, -113, -25], "600 K": [-572, -374, -189, -46], "900 K": [-625, -427, -235, -66]}, "c": {"300 K": [-462, -269, -102, -29], "600 K": [-556, -359, -174, -56], "900 K": [-613, -416, -226, -83]}}, "conductivity_over_relaxation_time_1e18_per_ohm_m_s": {"300 K": [0.068, 0.67, 6.4, 48], "600 K": [0.062, 0.62, 6.0, 46], "900 K": [0.057, 0.57, 5.5, 43]}, "conductivity_over_relaxation_time_by_axis_1e18_per_ohm_m_s": {"a": {"300 K": [0.061, 0.61, 5.8, 47], "600 K": [0.057, 0.57, 5.5, 45], "900 K": [0.053, 0.53, 5.2, 43]}, "b": {"300 K": [0.079, 0.79, 7.8, 63], "600 K": [0.076, 0.76, 7.4, 58], "900 K": [0.071, 0.71, 6.9, 53]}, "c": {"300 K": [0.062, 0.61, 5.5, 34], "600 K": [0.054, 0.53, 5.0, 34], "900 K": [0.047, 0.47, 4.4, 32]}}, "fermi_level_above_the_conduction_band_bottom_eV": {"300 K": [-0.07, -0.01, 0.09, 0.35], "600 K": [-0.2, -0.08, 0.06, 0.34], "900 K": [-0.36, -0.18, 0.01, 0.33]}, "conductivity_mass_in_electron_masses": {"300 K": [0.42, 0.42, 0.44, 0.59], "600 K": [0.45, 0.45, 0.47, 0.62], "900 K": [0.49, 0.5, 0.51, 0.66]}, "seebeck_mass_in_electron_masses": {"300 K": [0.83, 0.84, 0.86, 0.95], "600 K": [0.88, 0.88, 0.9, 0.91], "900 K": [0.91, 0.91, 0.92, 0.89]}, "highest_power_factor_over_relaxation_time_1e10_W_per_m_K2_s": {"300 K": 7.7, "600 K": 22, "900 K": 36}, "doping_at_that_power_factor_per_cm3": {"300 K": 6e+19, "600 K": 2e+20, "900 K": 3e+20}, "seebeck_coefficient_at_that_power_factor_microvolt_per_K": {"300 K": -140, "600 K": -126, "900 K": -149}, "gap_of_these_bands_eV": 2.44}, "structure": {"cell": {"a": 6.532, "b": 13.949, "c": 6.056}, "sites": [["Cs", "4g", 0, 0.25, 0.2713], ["Cd", "4a", 0.25, 0, 0], ["Au", "4d", 0, 0, 0.5], ["S", "8m", 0, 0.1103, 0.7869]], "relaxed_in": "r²SCAN+rVV10", "starting_structure": "a measured one from the Crystallography Open Database"}, "ground_state": {"method": "r²SCAN+rVV10", "program": "dft", "energy_above_hull_meV_per_atom": 0, "magnetic_order": "none"}, "notes_on_the_results": {"notes": ["The bands have a gap of 2.44 eV, against a gap of 2.58 eV without spin–orbit coupling.", "Within 0.3 eV of their bottom, the conduction bands have minima at the zone-boundary point k = (0, 1, 0) (one valley) and at a point near k = (0, 0, 0.12) (2 valleys, 0.01 eV higher). Here k is in the reciprocal axes of the conventional cell. Valleys with a barrier of under 15 meV between them count as one."]}, "run_times": {"this_property": ["r²SCAN single point, 2 runs (10 atoms): 12 s (36 k-points) and 30 s (144 k-points) on 4 vCPUs (Intel Xeon).", "r²SCAN single point with band energies, 3 runs (10 atoms, 36 k-points): from 14 s (bands at 20 k-points) to 35 s (bands at 64 k-points) on 4 vCPUs (Intel Xeon), summing to 66 s.", "r²SCAN+SOC single point with band energies, 4 runs (10 atoms, 36 k-points): from 10 s (bands at 13 k-points) to 35 s (bands at 124 k-points) on 16 vCPUs (AMD EPYC), summing to 77 s.", "BoltzTraP2, band interpolation and Boltzmann transport (10 atoms, 9 bands, 240 irreducible k-points): 7 s on 4 vCPUs (AMD EPYC).", "BoltzTraP2, band interpolation and search for valleys (10 atoms, 9 bands, 240 irreducible k-points): 6 s on 4 vCPUs (AMD EPYC).", "Together these used 29 vCPU-minutes."]}}